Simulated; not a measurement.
{"formula": "LiCSO3F3", "space_group": "P2_1/c", "property": "spin–orbit splittings at the band edges", "method": {"name": "r²SCAN with spin–orbit coupling", "program": "dft", "known_error": "In our tests on 11 semiconductors with no atom heavier than tellurium, r²SCAN's split-off energies were typically 5% under the measured ones (in Carrier and Wei, arXiv:cond-mat/0403409), while its gaps are usually too narrow, and its spin splittings have had only one test against measurement (Sakano et al., arXiv:1205.3005)."}, "notes": ["The bands, and so the gap, were made self-consistent with spin–orbit coupling, with no atom moved.", "The crystal has an inversion, which with time reversal keeps every level twofold, so no band's spins are split.", "Coordinates of k are in the reciprocal axes of the conventional cell.", "The remaining notes are on the crystal's structure and ground state.", "The gap in r²SCAN+rVV10 is typically 20 to 30% too narrow, by our tests."], "structure": {"cell": {"a": 9.801, "b": 4.977, "c": 9.484, "beta": 93}, "sites": [["Li", "4e", 0.1035, 0.1116, 0.0927], ["C", "4e", 0.3501, 0.722, 0.4109], ["S", "4e", 0.1843, 0.6038, 0.915], ["O", "4e", 0.091, 0.6815, 0.4542], ["O", "4e", 0.1554, -0.0049, 0.2735], ["O", "4e", 0.2063, 0.0993, 0.5227], ["F", "4e", 0.3403, 0.5159, 0.3221], ["F", "4e", 0.3838, 0.6316, 0.5408], ["F", "4e", 0.4457, 0.6102, 0.8703]], "relaxed_in": "r²SCAN+rVV10", "starting_structure": "a measured one from the Crystallography Open Database"}, "values": {"r²SCAN_gap_without_the_coupling_eV": 7.47, "r²SCAN_gap_with_the_coupling_eV": 7.47, "valence_top_at": "near k = (0, 0.17, 0)", "conduction_bottom_at": "Γ", "valence_spin_splitting_meV": 0, "valence_spin_splitting_coefficient_α_eV_Å": 0, "conduction_spin_splitting_meV": 0, "conduction_spin_splitting_coefficient_α_eV_Å": 0}, "ground_state": {"method": "r²SCAN+rVV10", "program": "dft", "energy_above_hull_meV_per_atom": 135, "magnetic_order": "none"}, "notes_on_the_results": {"notes": ["Without the coupling, neither edge is a threefold level that lies clear of the other bands, so no split-off energy is given.", "The remaining notes are on the crystal's structure and ground state.", "Its volume ends 7% smaller than in the measured structure from which it began. The calculation leaves out thermal and zero-point expansion."]}, "run_times": {"this_property": ["r²SCAN single point (36 atoms, 24 k-points): 13 s on 4 vCPUs (AMD EPYC).", "r²SCAN single point (36 atoms, 80 k-points): 12 s on 16 vCPUs (AMD EPYC).", "r²SCAN single point with band energies, 2 runs (36 atoms, 24 k-points): 10 s (bands at 23 k-points) and 27 s (bands at 72 k-points) on 16 vCPUs (AMD EPYC).", "r²SCAN+SOC single point with band energies (36 atoms, 24 k-points, with a search for the band edges over many further k-points): 24 s on 16 vCPUs (AMD EPYC).", "Together these used 20 vCPU-minutes."]}}